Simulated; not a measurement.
{"formula": "C4H2Cl2N4O2", "space_group": "C2/c", "property": "effective masses", "method": {"name": "r²SCAN+rVV10 without spin–orbit coupling or phonons, as the bare bands' conductivity masses, averaged over each edge's carriers at 300 K", "program": "The DFT code and BoltzTraP2 26.3.1"}, "notes": ["A carrier's mass is the harmonic mean over directions.", "The distance to the next band is the least at one k-point, among the states within 0.1 eV of the edge.", "Values are capped at 50 mₑ. A heavier mass is only rough, and the interpolation's noise can make it far too light.", "Coordinates of k are in the reciprocal axes of the conventional cell.", "The remaining notes are on the crystal's structure and ground state.", "In a crystal of molecules, the gap in r²SCAN+rVV10 was typically 35 to 45% narrower than by G₀W₀ in our tests."], "values": {"electron_mass_mₑ": 8.2, "electron_masses_by_direction_mₑ": {"along a": 4.2, "along b": 8.0, "normal to the ab plane": "over 50"}, "electron_density_of_states_mass_mₑ": 11, "effective_density_of_conduction_states_at_300_K_per_cm3": 9.6e+20, "conduction_bottom_at": "Γ", "distance_to_the_next_conduction_band_eV": 0.0, "hole_mass_mₑ": 3.5, "hole_masses_by_direction_mₑ": {"along b": 2.1, "at 12° from a": 3.7, "at 12° from the normal to the ab plane": 8.4}, "hole_density_of_states_mass_mₑ": 3.2, "effective_density_of_valence_states_at_300_K_per_cm3": 1.5e+20, "valence_top_at": "zone-boundary point k = (1, 0, 0)", "distance_to_the_next_valence_band_eV": 0.0}, "structure": {"cell": {"a": 17.511, "b": 6.495, "c": 13.884, "beta": 115.71}, "sites": [["C", "8f", 0.1128, 0.4314, 0.1173], ["C", "8f", 0.1426, 0.3839, 0.6735], ["C", "8f", 0.1639, 0.3381, 0.0718], ["C", "8f", 0.2523, 0.3869, 0.6317], ["H", "8f", 0.0979, 0.0745, 0.0115], ["H", "8f", 0.1874, 0.1211, 0.9858], ["O", "8f", 0.0212, 0.4501, 0.3926], ["O", "8f", 0.022, 0.1569, 0.0758], ["N", "8f", 0.0335, 0.3415, 0.1002], ["N", "8f", 0.148, 0.1618, 0.0195], ["N", "8f", 0.2132, 0.2932, 0.6827], ["N", "8f", 0.2334, 0.4405, 0.0784], ["Cl", "8f", 0.0934, 0.2628, 0.7404], ["Cl", "8f", 0.1593, 0.238, 0.3646]], "relaxed_in": "r²SCAN+rVV10", "starting_structure": "a measured one from the Crystallography Open Database"}, "ground_state": {"method": "r²SCAN+rVV10", "program": "dft", "energy_above_hull_meV_per_atom": 369, "magnetic_order": "none"}, "notes_on_the_results": {"notes": ["Electrons, whose edge lies at Γ: 4.17 mₑ along a, 7.95 along b and 510 normal to the ab plane, with a harmonic mean of 8.17. Their density-of-states mass, with all bands and valleys, is 11.3 mₑ. Two bands meet at the edge, to within 5 meV.", "The remaining notes are on the crystal's structure and ground state.", "Its volume ends 7% smaller than in the measured structure from which it began. The calculation leaves out thermal and zero-point expansion."], "on_the_method": {"known_error": "We have no test on crystals of molecules or on bands as narrow as its electrons' and holes', whose masses depend strongly on the functional, and whose real carriers often hop as small polarons."}}, "run_times": {"this_property": ["r²SCAN+rVV10 single point with band energies, 5 runs (56 atoms, 24 k-points): from 26 s (bands at 31 k-points) to 2.7 min (bands at 320 k-points) on 16 vCPUs, summing to 5.8 min.", "BoltzTraP2, band interpolation and Boltzmann transport (56 atoms, 10 bands, 279 irreducible k-points): 5 s on 4 vCPUs (AMD EPYC).", "Together these used 93 vCPU-minutes."]}}